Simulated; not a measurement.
{"material": "amorphous SiO₂/largely crystalline HfO₂ with an oxide layer of 50% Pr and 50% W", "family": "dipole layers between amorphous silica and largely crystalline hafnia", "design": {"dopant": "Pr", "codopant": "W", "share": 50}, "added_cations_1e14_per_cm2": {"Pr": 3.63, "W": 3.63}, "method": "Learned potentials made this structure. NEP89 quenched the two films, and PET-MAD relaxed them, and then, with every mass set to 25 u, melted the middle of the stack at 5000 K, held it at 3200 K for 4.5 ps, cooled it to 1400 K in 9 ps and then to 100 K, and relaxed it. r²SCAN in our DFT code at 500 eV (PAW, Γ point, dipole correction) then relaxed it for up to 12 steps, towards 0.12 eV/Å. Atoms tagged 0 stayed where the potentials put them, and those tagged 2 moved as one body. The undoped stacks' and crystalline oxides' values were calculated beforehand in our DFT code, with the same PAW files. A threshold shift is the vacuum step of a blank, which is the same stack with a layer of HfO₂, less this stack's. The learned potential is poor for open 4f shells, so it melted La in place of Pr, and only the DFT relaxation tells the two apart. There Pr is trivalent, with its 4f electrons held in the core, so their levels are left out of the gap.", "check_against_measurements": "This method missed its check: for six elements, differences between mean shifts were 0.32 V off, where 0.25 was allowed and predicting no change gives 0.44. That supports a large change's direction, and not its size. The other quantities are unchecked. No measured shift was compared for Pr. No measured shift was compared for W.", "limits": "There is no silicon channel, gate metal or fixed charge, and the layer was put at the interface by hand. The potentials have no explicit long-range electrostatics. PET-MAD's energies favour large dipoles more than r²SCAN's do, so it probably exaggerates differences between layers. The slab's free faces can set its gap. The melt's height is fixed by an assumed volume for each oxide, which the added thickness mostly repeats.", "note": "This is one small glass. Its step scatters from glass to glass by 0.6 to 1.2 V, depending on the layer, so only the mean of many is a prediction. A state's shares are as our DFT code divides it among the atoms, and another division would give other shares.", "caution": "Some of these results are doubtful; see the notes after them.", "zero_of_the_shifts": "The blank only adds HfO₂ to HfO₂, which should shift nothing, yet its vacuum step lies 0.26 ± 0.05 V from that of the stack with no layer, for an unknown cause. So the zero of these shifts is unsure by about that much, and those from the blank were mostly more negative than the measured ones.", "threshold_shift_of_all_cells_V": {"mean": -0.408, "standard_error": 0.081, "cells": 127, "mean_from_the_stack_with_no_layer": -0.145}, "r2SCAN": {"vacuum_step_hafnia_less_silica_eV": -0.572, "slab_gap_eV": 3.448, "highest_filled_state_shares": {"Si": 0.0, "O": 0.95, "Hf": 0.04, "W": 0.0, "Pr": 0.0}, "lowest_empty_state_shares": {"Si": 0.01, "O": 0.39, "Hf": 0.02, "W": 0.56, "Pr": 0.02}, "threshold_shift_V": -1.212, "largest_force_left_eV_per_angstrom": 0.513, "dopants": {"Pr": {"effective_coordination_number": 5.0, "oxygen_bond_angstrom": 2.4, "share_of_its_oxygens_on_Si": 0.44, "share_of_its_oxygens_on_Hf": 0.38}, "W": {"effective_coordination_number": 4.5, "oxygen_bond_angstrom": 1.84, "share_of_its_oxygens_on_Si": 0.22, "share_of_its_oxygens_on_Hf": 0.22}}, "Si_O_Si_bridges": 43, "oxygens_on_one_Si": 10, "O_O_bonds": 0}, "structure_from_the_learned_potentials": {"cell_angstrom": [10.5, 10.5, 30.0], "elements": "Si Si Si O O Si O Si O O O O O Si O Si O Si O O O Si O O Si O O O O O Si Si Si O Si Si O Si O O O O Si O Si O O O O O Si Si O O O Si Si O O O Si O O Si O O O O O O O O O O Hf O Hf Hf Hf O O Hf O O O O O O Hf Hf O Hf Hf O O Hf Hf O O Hf Hf Hf O O O Hf O Hf O Hf Hf O O O O O Hf O O Hf O O O O O O O O O O Hf O O O O O Hf O O Hf O O O Hf W O W O O O W O O O Pr Pr O W Pr O O O O O O Pr O O O O", "tags": "01111111100001010101110111110010001100111110011111000000000100001001011121112222112112211221212212122121211122121112112211112121121122212122222111111111111111111111111111", "positions_angstrom": [[6.223, 4.49, 6.535], [6.018, 4.333, 9.576], [8.305, 3.007, 10.597], [1.573, 0.37, 17.186], [8.915, 5.735, 12.617], [1.874, 4.713, 10.677], [1.084, 4.866, 9.277], [10.432, 6.222, 12.243], [0.795, 4.908, 11.885], [4.187, 0.811, 5.884], [7.568, 8.087, 5.986], [6.368, 3.982, 8.063], [7.666, 4.291, 5.787], [3.395, 7.418, 11.166], [9.73, 7.758, 7.467], [2.959, 0.035, 16.382], [4.166, 2.169, 8.079], [3.007, 2.163, 14.017], [9.373, 4.705, 7.721], [3.37, 1.195, 15.287], [6.619, 7.647, 13.68], [5.912, 6.732, 12.598], [4.89, 8.663, 6.339], [7.769, 4.226, 14.626], [7.818, 4.562, 13.075], [5.302, 5.756, 9.528], [6.607, 7.224, 11.126], [4.106, 2.218, 12.777], [3.679, 10.112, 8.178], [10.27, 10.38, 7.195], [7.382, 0.065, 9.458], [9.988, 9.17, 8.209], [6.169, 7.696, 6.795], [6.127, 0.39, 8.36], [5.737, 7.294, 9.735], [4.0, 2.463, 11.176], [9.416, 6.224, 5.438], [9.2, 7.764, 5.932], [9.812, 3.235, 10.077], [2.625, 3.293, 10.85], [4.312, 7.066, 12.477], [10.368, 7.352, 11.013], [0.765, 8.765, 10.567], [8.571, 9.499, 8.886], [10.389, 3.931, 8.734], [4.365, 8.069, 10.052], [7.897, 1.58, 9.959], [7.507, 4.344, 10.206], [2.192, 8.49, 11.316], [6.344, 5.157, 12.665], [9.216, 4.729, 6.091], [3.746, 9.859, 6.558], [6.428, 7.874, 8.419], [5.076, 3.48, 5.929], [2.205, 9.547, 6.017], [0.645, 10.102, 5.862], [0.906, 2.618, 6.192], [0.977, 9.071, 8.829], [0.717, 1.18, 5.39], [5.208, 3.34, 10.542], [3.995, 2.358, 6.458], [5.842, 6.102, 6.497], [2.51, 2.918, 6.066], [4.596, 0.791, 8.841], [4.173, 1.035, 10.393], [0.59, 2.769, 7.812], [10.373, 3.712, 5.515], [10.372, 9.905, 11.265], [10.183, 8.895, 5.166], [8.288, 3.142, 12.255], [2.642, 6.494, 15.007], [2.832, 5.99, 10.711], [9.897, 4.744, 23.011], [2.809, 6.238, 19.295], [8.34, 4.947, 19.242], [2.859, 3.743, 19.181], [1.148, 0.609, 23.304], [6.397, 8.518, 24.401], [2.893, 3.271, 24.404], [6.397, 9.991, 23.012], [4.674, 0.905, 21.187], [9.971, 2.301, 20.71], [6.396, 2.019, 22.819], [1.088, 0.887, 21.134], [4.725, 8.679, 20.842], [4.645, 1.974, 24.776], [1.147, 1.979, 24.777], [6.311, 8.791, 18.774], [6.42, 2.132, 20.745], [9.896, 3.273, 24.404], [2.898, 9.994, 23.018], [9.877, 7.594, 20.672], [6.394, 3.27, 24.403], [6.389, 0.862, 19.215], [1.147, 7.227, 24.777], [9.9, 8.522, 24.405], [4.604, 10.162, 19.392], [2.897, 2.022, 22.818], [4.267, 10.17, 17.286], [4.646, 0.607, 23.303], [4.644, 5.856, 23.297], [8.185, 10.165, 19.298], [6.4, 7.268, 22.814], [6.481, 5.976, 19.196], [8.142, 1.975, 24.775], [1.204, 10.146, 19.44], [8.036, 3.387, 20.487], [2.992, 2.364, 20.71], [8.148, 7.224, 24.77], [1.146, 5.861, 23.301], [6.403, 7.449, 20.625], [1.143, 4.421, 24.83], [10.156, 3.666, 19.088], [1.194, 3.446, 21.045], [2.94, 0.97, 19.34], [4.645, 4.416, 24.825], [1.22, 4.934, 19.596], [1.1, 6.162, 21.201], [9.903, 2.024, 22.82], [2.897, 8.52, 24.403], [9.96, 6.189, 19.172], [4.885, 3.422, 20.581], [9.996, 1.067, 19.11], [8.238, 0.868, 21.09], [8.145, 4.417, 24.826], [8.198, 6.142, 21.12], [9.899, 9.994, 23.017], [9.936, 9.044, 19.134], [2.868, 8.957, 19.154], [6.396, 4.741, 23.011], [2.907, 7.614, 20.724], [8.107, 0.077, 13.788], [4.648, 7.222, 24.77], [2.895, 7.271, 22.817], [9.907, 7.273, 22.818], [0.351, 7.759, 16.302], [8.145, 5.856, 23.299], [1.137, 8.689, 20.949], [2.893, 4.744, 23.015], [8.146, 0.606, 23.304], [4.649, 9.664, 24.828], [8.145, 9.666, 24.829], [1.149, 9.67, 24.834], [4.532, 4.998, 19.236], [6.646, 4.272, 16.302], [6.539, 9.783, 15.663], [1.225, 8.131, 14.901], [1.735, 4.458, 16.878], [4.652, 6.129, 21.082], [9.413, 1.652, 15.233], [7.712, 0.655, 15.583], [0.379, 9.518, 14.22], [6.75, 6.032, 16.395], [8.242, 4.017, 17.37], [5.439, 8.065, 16.616], [8.165, 8.796, 12.296], [2.735, 3.672, 14.567], [3.12, 5.012, 15.879], [10.109, 1.181, 13.01], [6.904, 9.873, 10.808], [1.635, 1.663, 13.383], [2.767, 9.085, 15.527], [4.07, 5.866, 17.218], [8.422, 0.252, 17.227], [5.725, 3.888, 17.862], [10.476, 2.297, 17.102], [8.052, 8.675, 20.74], [4.946, 4.324, 15.451], [6.727, 2.107, 15.792], [0.546, 6.962, 13.534]]}, "structure_after_r2SCAN": {"cell_angstrom": [10.5, 10.5, 30.0], "elements": "Si Si Si O O Si O Si O O O O O Si O Si O Si O O O Si O O Si O O O O O Si Si Si O Si Si O Si O O O O Si O Si O O O O O Si Si O O O Si Si O O O Si O O Si O O O O O O O O O O Hf O Hf Hf Hf O O Hf O O O O O O Hf Hf O Hf Hf O O Hf Hf O O Hf Hf Hf O O O Hf O Hf O Hf Hf O O O O O Hf O O Hf O O O O O O O O O O Hf O O O O O Hf O O Hf O O O Hf W O W O O O W O O O Pr Pr O W Pr O O O O O O Pr O O O O", "tags": "01111111100001010101110111110010001100111110011111000000000100001001011121112222112112211221212212122121211122121112112211112121121122212122222111111111111111111111111111", "positions_angstrom": [[6.223, 4.49, 6.535], [6.134, 4.418, 9.563], [8.338, 3.007, 10.489], [2.234, 0.455, 16.866], [9.013, 5.803, 12.445], [1.957, 4.792, 10.586], [1.088, 4.879, 9.227], [10.534, 6.282, 12.142], [0.915, 4.947, 11.833], [4.187, 0.811, 5.884], [7.568, 8.087, 5.986], [6.368, 3.982, 8.063], [7.666, 4.291, 5.787], [3.456, 7.476, 11.108], [9.73, 7.758, 7.467], [3.557, -0.006, 16.019], [4.166, 2.169, 8.079], [3.374, 2.231, 13.957], [9.373, 4.705, 7.721], [4.018, 1.139, 14.962], [6.562, 7.648, 13.735], [5.984, 6.751, 12.553], [4.89, 8.663, 6.339], [8.111, 4.207, 14.395], [7.968, 4.605, 12.878], [5.409, 5.827, 9.62], [6.724, 7.353, 11.166], [4.389, 2.512, 12.695], [3.679, 10.112, 8.178], [10.27, 10.38, 7.195], [7.393, 0.072, 9.456], [9.988, 9.17, 8.209], [6.169, 7.696, 6.795], [6.127, 0.39, 8.36], [5.83, 7.378, 9.796], [4.135, 2.565, 11.112], [9.416, 6.224, 5.438], [9.2, 7.764, 5.932], [9.9, 3.163, 10.074], [2.761, 3.398, 10.758], [4.379, 7.004, 12.371], [10.487, 7.349, 10.88], [0.822, 8.769, 10.533], [8.571, 9.499, 8.886], [10.389, 3.931, 8.734], [4.46, 8.174, 10.059], [7.929, 1.616, 9.815], [7.664, 4.412, 10.084], [2.258, 8.55, 11.303], [6.474, 5.195, 12.568], [9.216, 4.729, 6.091], [3.746, 9.859, 6.558], [6.428, 7.874, 8.419], [5.076, 3.48, 5.929], [2.205, 9.547, 6.017], [0.645, 10.102, 5.862], [0.906, 2.618, 6.192], [0.977, 9.071, 8.829], [0.717, 1.18, 5.39], [5.379, 3.347, 10.458], [3.995, 2.358, 6.458], [5.842, 6.102, 6.497], [2.51, 2.918, 6.066], [4.596, 0.791, 8.841], [4.197, 1.093, 10.392], [0.59, 2.769, 7.812], [10.373, 3.712, 5.515], [10.434, 9.922, 11.22], [10.183, 8.895, 5.166], [8.358, 3.173, 12.11], [2.888, 6.493, 14.654], [2.856, 6.108, 10.521], [10.694, 4.978, 22.58], [3.624, 6.413, 18.924], [9.1, 5.134, 18.826], [3.656, 3.914, 18.792], [1.945, 0.843, 22.873], [7.194, 8.752, 23.97], [3.69, 3.505, 23.972], [7.194, 10.225, 22.58], [5.455, 1.095, 20.744], [10.725, 2.532, 20.286], [7.193, 2.253, 22.387], [1.916, 1.131, 20.704], [5.519, 8.885, 20.38], [5.442, 2.208, 24.345], [1.944, 2.213, 24.345], [7.156, 8.982, 18.344], [7.172, 2.333, 20.315], [10.693, 3.507, 23.972], [3.695, 10.228, 22.586], [10.664, 7.784, 20.242], [7.19, 3.504, 23.972], [7.152, 1.051, 18.784], [1.944, 7.461, 24.346], [10.697, 8.756, 23.974], [5.382, 10.335, 18.942], [3.694, 2.256, 22.386], [4.942, 10.096, 16.8], [5.443, 0.842, 22.872], [5.441, 6.09, 22.865], [8.949, 10.352, 18.907], [7.197, 7.502, 22.383], [7.224, 6.142, 18.793], [8.939, 2.209, 24.343], [1.967, 10.341, 19.049], [8.795, 3.597, 20.094], [3.734, 2.528, 20.281], [8.944, 7.459, 24.339], [1.943, 6.095, 22.869], [7.2, 7.658, 20.198], [1.94, 4.656, 24.398], [10.87, 3.844, 18.621], [1.935, 3.664, 20.576], [3.752, 1.157, 18.871], [5.442, 4.65, 24.393], [1.982, 5.128, 19.099], [1.878, 6.389, 20.744], [10.7, 2.258, 22.388], [3.694, 8.754, 23.972], [10.705, 6.377, 18.741], [5.628, 3.64, 20.304], [10.773, 1.254, 18.727], [8.997, 1.083, 20.665], [8.942, 4.651, 24.394], [8.977, 6.351, 20.684], [10.696, 10.228, 22.585], [10.704, 9.239, 18.729], [3.615, 9.148, 18.768], [7.193, 4.975, 22.58], [3.664, 7.821, 20.315], [8.482, 0.7, 13.239], [5.445, 7.457, 24.338], [3.692, 7.505, 22.385], [10.704, 7.507, 22.386], [0.715, 7.907, 16.113], [8.942, 6.09, 22.867], [1.9, 8.911, 20.558], [3.69, 4.978, 22.583], [8.943, 0.84, 22.872], [5.446, 9.898, 24.397], [8.942, 9.9, 24.398], [1.946, 9.904, 24.402], [5.291, 5.172, 18.973], [7.11, 4.312, 16.058], [7.789, 9.648, 15.078], [1.502, 8.254, 14.658], [2.279, 4.915, 16.885], [5.456, 6.363, 20.712], [9.975, 1.907, 14.799], [8.425, 0.898, 15.201], [0.597, 9.634, 14.04], [7.3, 6.055, 16.11], [8.76, 4.09, 17.046], [6.302, 8.188, 16.187], [8.167, 9.052, 12.567], [2.983, 3.57, 14.808], [3.595, 5.234, 15.694], [10.541, 1.443, 12.487], [6.962, 9.953, 10.847], [2.035, 1.673, 13.308], [3.12, 9.129, 15.148], [4.666, 6.265, 16.733], [9.198, 0.558, 16.839], [6.241, 3.914, 17.623], [11.162, 2.392, 16.719], [8.837, 8.886, 20.352], [5.37, 4.424, 15.218], [7.169, 2.065, 15.586], [0.634, 7.051, 13.409]]}, "notes_on_the_results": {"known_limit": "Where our DFT code holds a lanthanide's 4f shell in the core, it uses pslibrary's PAW files with an added f projector. That projector was set by agreement with VASP, so a repeat in VASP isn't wholly independent. "}, "run_times": ["melt and quench of 2 cells with the learned potential PET-MAD, 64 runs (170 atoms): 2,576 to 5,684 s each on 4 vCPUs (AMD EPYC, Intel Xeon).", "r²SCAN relaxation in our DFT code, 128 runs (170 atoms): 158 to 1,750 s each on 16 vCPUs (AMD EPYC, Intel Xeon).", "HSE06 single point in our DFT code, 4 runs (170 atoms): 580 to 999 s each on 16 vCPUs (AMD EPYC, Intel Xeon)."]}